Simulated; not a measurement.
{"formula": "SrGeO3", "space_group": "Pm-3m", "property": "the electronic and static permittivities, Born charges and optical vibrations at Γ", "method": {"name": "the dielectric response, starting from the crystal as relaxed in PBE0", "program": "our DFT code", "run_in": "PBE0", "as_run": ["Our DFT code calculated the response to a field and the vibrations at Γ by perturbation theory in PBE0, for the relaxed crystal."], "by_quantity": ["birefringence: PBE0, of the electrons alone, at long wavelengths; in size", "refractive index: PBE0, of the electrons alone, at long wavelengths"], "in_general": "Perturbation theory gives the electronic permittivity and, except in most magnets, the Born charges. Where it can't take the ground state's functional, another stands in. Harmonic vibrations give the ions' part. Against measurements, r²SCAN's electronic permittivity was typically 5% off (HSE06's 2%), at worst 31% high or 66% low, and the top frequency 3%. Across 120 crystals, r²SCAN's static permittivity was typically 4% off below 20, and 21% above. Our DFT code gives the electrons' response and force constants. A repeat uses VASP. Our own scripts take slopes where runs give only forces or Berry phases, impose symmetry and sum rules, find the modes, and apply Gonze and Lee's formulas."}, "notes": ["Our DFT code calculated the response to a field and the vibrations at Γ by perturbation theory in PBE0, for the relaxed crystal."], "structure": {"cell": {"a": 3.796}, "sites": [["Sr", "1a", 0, 0, 0], ["Ge", "1b", 0.5, 0.5, 0.5], ["O", "3c", 0, 0.5, 0.5]], "relaxed_in": "PBE0", "starting_structure": "a measured one from the Crystallography Open Database"}, "values": {"electronic_permittivity": 3.96, "static_permittivity": 20.8, "refractive_index": 1.99, "birefringence": 0, "lowest_optical_vibration_at_Γ_in_cm⁻¹": 177, "highest_vibration_at_Γ_without_the_longitudinal_shift_in_cm⁻¹": 626, "highest_vibration_at_Γ_with_the_longitudinal_shift_in_cm⁻¹": 761}, "notes_on_the_results": {"notes": ["Electronic permittivity ε∞, with the ions held: 3.96. Well below the gap and above the vibrations, the mean gives a refractive index of 1.990.", "Born charges in e, as means over directions: Sr +2.56, Ge +4.56, O −2.37 (principal values −3.54, −1.79 and −1.79).", "Static permittivity, with the ions free and the cell held: 20.8. Of the 16.8 that the ions add to the mean, 12.0 comes from the vibration at 274 cm⁻¹ (kinetic energy 62% O and 38% Ge) and 3.90 from that at 177 cm⁻¹ (58% Sr, 25% Ge and 17% O). The polar vibrations' mean frequency, weighted by what each adds and taken over inverse squares, is 243 cm⁻¹.", "Optical vibrations at Γ, without the longitudinal shift, in cm⁻¹: 177* (×3), 274* (×3), 295 (×3), 626* (×3). Those marked * are infrared-active. The lowest one's kinetic energy is 58% Sr, 25% Ge and 17% O, and the highest one's 97% O. With the field that a long polar wave brings, the highest frequency in any direction is 761 cm⁻¹, and that vibration's kinetic energy is 86% O and 13% Ge."]}, "run_times": {"this_calculation": ["Our DFT code, PBE0 DFPT Γ-point phonons with their ground state (5 atoms, 256 k-points): 65 s on 16 vCPUs (AMD EPYC).", "Our DFT code, PBE0 single point (5 atoms, 5×5×5 k-mesh): 4 s on 16 vCPUs (AMD EPYC).", "Our DFT code, PBE0 DFPT permittivity and Born charges with their ground state, 2 runs (5 atoms): 12 s (5×5×5 k-mesh) and 58 s (500 k-points) on 16 vCPUs (AMD EPYC).", "Together these used 37 vCPU-minutes."]}}